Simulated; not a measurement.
{"series": "On SnF₄(001), a reagent hands one CH₃ to one Sn atom, and leaves with one of the surface's halogen atoms", "what_changes": "the reagent", "about": "These values are gathered from the members' own records, and the series may have further members that aren't given here. A pair of members is compared in the methods that have both. The methods disagree on it if two put it in opposite orders, each by more than any stated margin, and it's otherwise too close to tell if one is within that margin. Signs are counted likewise. A percentage is null where the mean size is within the margin. Agreement between methods doesn't show that they're right.", "quantities": [{"quantity": "the barrier from the lowest earlier minimum on the surface to the saddle, in eV", "methods_and_checks": ["A model of a step in thermal atomic layer etching. Materials and reagents are varied systematically, so this pair needn't be a known or workable etch. A star marks what is bound to the surface. Each gas is the one written molecule, though some would condense or form dimers, as those of Al and Ga do strongly. Plane-wave PAW DFT on slabs in the DFT code, with no zero-point terms. A learned potential proposed the structures, r²SCAN+rVV10 converged them, and any other method is a single point on those. This sort missed our check against the temperatures at which chlorosilanes begin to exchange Cl for F on fluoride powders, which tests only an order. Over 14 cases, the path's highest point over the free reagent in r²SCAN+rVV10 put 16 of 22 like pairs (73%) in the measured order, where the mark was 75% and chance gives 50%. No other reagent or sort of surface was tested. Si(CH₃)₄, which doesn't react, lay above SiCl₄ on 5 of the 5 fluorides that have both values, where the mark was 5 of 6. No single step's measured barrier was found. RPBE has no dispersion term, so can put a state that dispersion binds, as it does a large adsorbed molecule, far too high. The methods' agreement is therefore also counted without it. A search with twice the effort and another seed led DFT to a highest saddle or a product over 0.1 eV lower in 8 of 28 repeated cases (by up to 1.19 eV), and to another sort of outcome in 3. On bare oxides alone, it found a lower one in 4 of 7. "], "members": [{"member": "Al(CH₃)₃", "note": "F* + Al(CH₃)₃ → CH₃* + AlF(CH₃)₂. Al goes to a terminal F of the same Sn atom. The Al–F bond is already made at the path's start, and its forming may have a barrier. The gap all but closes on the way. Its own record lists a doubt.", "r²SCAN+rVV10": 0.29, "HSE06-D3(BJ)": 0.27, "rev-vdW-DF2": 0.44, "RPBE": 0.57}, {"member": "AlCl(CH₃)₂", "note": "F* + AlCl(CH₃)₂ → CH₃* + AlFCl(CH₃). Al goes to a terminal F of the same Sn atom. The Al–F bond is already made at the path's start, and its forming may have a barrier. The gap all but closes on the way. Its own record lists a doubt. It counts from the gas bound at another site.", "r²SCAN+rVV10": 0.57, "HSE06-D3(BJ)": 0.61, "rev-vdW-DF2": 0.59, "RPBE": 0.67}, {"member": "Ga(CH₃)₃", "note": "F* + Ga(CH₃)₃ → CH₃* + GaF(CH₃)₂. Ga goes to a terminal F of the same Sn atom. The gap all but closes on the way. Its own record lists a doubt.", "r²SCAN+rVV10": 0.41, "HSE06-D3(BJ)": 0.47, "rev-vdW-DF2": 0.53, "RPBE": 0.73}, {"member": "Si(CH₃)₄", "note": "F* + Si(CH₃)₄ → CH₃* + SiF(CH₃)₃. Si goes to a terminal F of the same Sn atom. No path was found."}], "agreement": {"margin": 0.03, "all methods but RPBE": {"on_each_member's_sign": {"agree": 3, "disagree": 0}, "on_each_pair's_order": {"agree": 3, "disagree": 0}}, "all methods": {"on_each_member's_sign": {"agree": 3, "disagree": 0}, "on_each_pair's_order": {"agree": 2, "disagree": 1}}, "HSE06-D3(BJ) against r²SCAN+rVV10": {"on_each_member's_sign": {"agree": 3, "disagree": 0}, "on_each_pair's_order": {"agree": 3, "disagree": 0}, "mean_difference": 0.0267, "mean_absolute_difference_as_percent_of_the_mean_size": 9.4, "mean_absolute_difference_in_changes_between_members_as_percent_of_their_mean_size": 28.6}, "rev-vdW-DF2 against r²SCAN+rVV10": {"on_each_member's_sign": {"agree": 3, "disagree": 0}, "on_each_pair's_order": {"agree": 3, "disagree": 0}, "mean_difference": 0.0967, "mean_absolute_difference_as_percent_of_the_mean_size": 22.8, "mean_absolute_difference_in_changes_between_members_as_percent_of_their_mean_size": 46.4}, "RPBE against r²SCAN+rVV10": {"on_each_member's_sign": {"agree": 3, "disagree": 0}, "on_each_pair's_order": {"agree": 2, "disagree": 1}, "mean_difference": 0.233, "mean_absolute_difference_as_percent_of_the_mean_size": 55.1, "mean_absolute_difference_in_changes_between_members_as_percent_of_their_mean_size": 78.6}}}, {"quantity": "the largest rise on the whole way from the reactants to the products, any desorption included, in eV", "methods_and_checks": ["A model of a step in thermal atomic layer etching. Materials and reagents are varied systematically, so this pair needn't be a known or workable etch. A star marks what is bound to the surface. Each gas is the one written molecule, though some would condense or form dimers, as those of Al and Ga do strongly. Plane-wave PAW DFT on slabs in the DFT code, with no zero-point terms. A learned potential proposed the structures, r²SCAN+rVV10 converged them, and any other method is a single point on those. This sort missed our check against the temperatures at which chlorosilanes begin to exchange Cl for F on fluoride powders, which tests only an order. Over 14 cases, the path's highest point over the free reagent in r²SCAN+rVV10 put 16 of 22 like pairs (73%) in the measured order, where the mark was 75% and chance gives 50%. No other reagent or sort of surface was tested. Si(CH₃)₄, which doesn't react, lay above SiCl₄ on 5 of the 5 fluorides that have both values, where the mark was 5 of 6. No single step's measured barrier was found. RPBE has no dispersion term, so can put a state that dispersion binds, as it does a large adsorbed molecule, far too high. The methods' agreement is therefore also counted without it. A search with twice the effort and another seed led DFT to a highest saddle or a product over 0.1 eV lower in 8 of 28 repeated cases (by up to 1.19 eV), and to another sort of outcome in 3. On bare oxides alone, it found a lower one in 4 of 7. "], "members": [{"member": "Al(CH₃)₃", "note": "F* + Al(CH₃)₃ → CH₃* + AlF(CH₃)₂. Al goes to a terminal F of the same Sn atom. The Al–F bond is already made at the path's start, and its forming may have a barrier. The gap all but closes on the way. Its own record lists a doubt.", "r²SCAN+rVV10": 1.09, "HSE06-D3(BJ)": 0.91, "rev-vdW-DF2": 0.9, "RPBE": 0.83}, {"member": "AlCl(CH₃)₂", "note": "F* + AlCl(CH₃)₂ → CH₃* + AlFCl(CH₃). Al goes to a terminal F of the same Sn atom. The Al–F bond is already made at the path's start, and its forming may have a barrier. The gap all but closes on the way. Its own record lists a doubt. ", "HSE06-D3(BJ)": 1.03, "rev-vdW-DF2": 0.91, "RPBE": 0.89}, {"member": "Ga(CH₃)₃", "note": "F* + Ga(CH₃)₃ → CH₃* + GaF(CH₃)₂. Ga goes to a terminal F of the same Sn atom. The gap all but closes on the way. In r²SCAN+rVV10 it is the leaving molecule's desorption (with any later settling of the surface), after the exchange, from the most strongly bound state that a separate search found, into which no path was calculated. Along the path alone it's 1.09 eV. Its own record lists a doubt.", "r²SCAN+rVV10": 1.33, "HSE06-D3(BJ)": 1.05, "rev-vdW-DF2": 1.11, "RPBE": 1.15}, {"member": "Si(CH₃)₄", "note": "F* + Si(CH₃)₄ → CH₃* + SiF(CH₃)₃. Si goes to a terminal F of the same Sn atom. No path was found."}]}, {"quantity": "the saddle's energy from the gas, in eV", "methods_and_checks": ["A model of a step in thermal atomic layer etching. Materials and reagents are varied systematically, so this pair needn't be a known or workable etch. A star marks what is bound to the surface. Each gas is the one written molecule, though some would condense or form dimers, as those of Al and Ga do strongly. Plane-wave PAW DFT on slabs in the DFT code, with no zero-point terms. A learned potential proposed the structures, r²SCAN+rVV10 converged them, and any other method is a single point on those. This sort missed our check against the temperatures at which chlorosilanes begin to exchange Cl for F on fluoride powders, which tests only an order. Over 14 cases, the path's highest point over the free reagent in r²SCAN+rVV10 put 16 of 22 like pairs (73%) in the measured order, where the mark was 75% and chance gives 50%. No other reagent or sort of surface was tested. Si(CH₃)₄, which doesn't react, lay above SiCl₄ on 5 of the 5 fluorides that have both values, where the mark was 5 of 6. No single step's measured barrier was found. RPBE has no dispersion term, so can put a state that dispersion binds, as it does a large adsorbed molecule, far too high. The methods' agreement is therefore also counted without it. A search with twice the effort and another seed led DFT to a highest saddle or a product over 0.1 eV lower in 8 of 28 repeated cases (by up to 1.19 eV), and to another sort of outcome in 3. On bare oxides alone, it found a lower one in 4 of 7. "], "members": [{"member": "Al(CH₃)₃", "note": "F* + Al(CH₃)₃ → CH₃* + AlF(CH₃)₂. Al goes to a terminal F of the same Sn atom. The Al–F bond is already made at the path's start, and its forming may have a barrier. The gap all but closes on the way. Its own record lists a doubt.", "r²SCAN+rVV10": -0.46, "HSE06-D3(BJ)": -0.24, "rev-vdW-DF2": -0.24, "RPBE": 0.83}, {"member": "AlCl(CH₃)₂", "note": "F* + AlCl(CH₃)₂ → CH₃* + AlFCl(CH₃). Al goes to a terminal F of the same Sn atom. The Al–F bond is already made at the path's start, and its forming may have a barrier. The gap all but closes on the way. Its own record lists a doubt.", "r²SCAN+rVV10": -0.35, "HSE06-D3(BJ)": -0.15, "rev-vdW-DF2": -0.12, "RPBE": 0.89}, {"member": "Ga(CH₃)₃", "note": "F* + Ga(CH₃)₃ → CH₃* + GaF(CH₃)₂. Ga goes to a terminal F of the same Sn atom. The gap all but closes on the way. Its own record lists a doubt.", "r²SCAN+rVV10": -0.15, "HSE06-D3(BJ)": 0.1, "rev-vdW-DF2": 0.08, "RPBE": 1.15}, {"member": "Si(CH₃)₄", "note": "F* + Si(CH₃)₄ → CH₃* + SiF(CH₃)₃. Si goes to a terminal F of the same Sn atom. No path was found."}], "agreement": {"margin": 0.03, "all methods but RPBE": {"on_each_member's_sign": {"agree": 2, "disagree": 1}, "on_each_pair's_order": {"agree": 3, "disagree": 0}}, "all methods": {"on_each_member's_sign": {"agree": 0, "disagree": 3}, "on_each_pair's_order": {"agree": 3, "disagree": 0}}, "HSE06-D3(BJ) against r²SCAN+rVV10": {"on_each_member's_sign": {"agree": 2, "disagree": 1}, "on_each_pair's_order": {"agree": 3, "disagree": 0}, "mean_difference": 0.223, "mean_absolute_difference_as_percent_of_the_mean_size": 69.8, "mean_absolute_difference_in_changes_between_members_as_percent_of_their_mean_size": 16.1}, "rev-vdW-DF2 against r²SCAN+rVV10": {"on_each_member's_sign": {"agree": 2, "disagree": 1}, "on_each_pair's_order": {"agree": 3, "disagree": 0}, "mean_difference": 0.227, "mean_absolute_difference_as_percent_of_the_mean_size": 70.8, "mean_absolute_difference_in_changes_between_members_as_percent_of_their_mean_size": 3.2}, "RPBE against r²SCAN+rVV10": {"on_each_member's_sign": {"agree": 0, "disagree": 3}, "on_each_pair's_order": {"agree": 3, "disagree": 0}, "mean_difference": 1.28, "mean_absolute_difference_as_percent_of_the_mean_size": 399.0, "mean_absolute_difference_in_changes_between_members_as_percent_of_their_mean_size": 19.4}}}, {"quantity": "the adsorption energy, in eV", "methods_and_checks": ["A model of a step in thermal atomic layer etching. Materials and reagents are varied systematically, so this pair needn't be a known or workable etch. A star marks what is bound to the surface. Each gas is the one written molecule, though some would condense or form dimers, as those of Al and Ga do strongly. Plane-wave PAW DFT on slabs in the DFT code, with no zero-point terms. A learned potential proposed the structures, r²SCAN+rVV10 converged them, and any other method is a single point on those. This sort missed our check against the temperatures at which chlorosilanes begin to exchange Cl for F on fluoride powders, which tests only an order. Over 14 cases, the path's highest point over the free reagent in r²SCAN+rVV10 put 16 of 22 like pairs (73%) in the measured order, where the mark was 75% and chance gives 50%. No other reagent or sort of surface was tested. Si(CH₃)₄, which doesn't react, lay above SiCl₄ on 5 of the 5 fluorides that have both values, where the mark was 5 of 6. No single step's measured barrier was found. RPBE has no dispersion term, so can put a state that dispersion binds, as it does a large adsorbed molecule, far too high. The methods' agreement is therefore also counted without it. A search with twice the effort and another seed led DFT to a highest saddle or a product over 0.1 eV lower in 8 of 28 repeated cases (by up to 1.19 eV), and to another sort of outcome in 3. On bare oxides alone, it found a lower one in 4 of 7. "], "members": [{"member": "Al(CH₃)₃", "note": "F* + Al(CH₃)₃ → CH₃* + AlF(CH₃)₂. The gas is bound as an adduct, by its Al to the surface's F. The gap all but closes on the way. Its own record lists a doubt.", "r²SCAN+rVV10": -0.76, "HSE06-D3(BJ)": -0.5, "rev-vdW-DF2": -0.67, "RPBE": 0.26}, {"member": "AlCl(CH₃)₂", "note": "F* + AlCl(CH₃)₂ → CH₃* + AlFCl(CH₃). The gas is bound as an adduct, by its Al to the surface's F. The gap all but closes on the way. Its own record lists a doubt.", "r²SCAN+rVV10": -0.92, "HSE06-D3(BJ)": -0.75, "rev-vdW-DF2": -0.7, "RPBE": 0.23}, {"member": "Ga(CH₃)₃", "note": "F* + Ga(CH₃)₃ → CH₃* + GaF(CH₃)₂. The gap all but closes on the way. Its own record lists a doubt.", "r²SCAN+rVV10": -0.56, "HSE06-D3(BJ)": -0.37, "rev-vdW-DF2": -0.45, "RPBE": 0.42}, {"member": "Si(CH₃)₄", "note": "F* + Si(CH₃)₄ → CH₃* + SiF(CH₃)₃.", "r²SCAN+rVV10": -0.32, "HSE06-D3(BJ)": -0.3, "rev-vdW-DF2": -0.24, "RPBE": 0.27}], "agreement": {"margin": 0.03, "all methods but RPBE": {"on_each_member's_sign": {"agree": 4, "disagree": 0}, "on_each_pair's_order": {"agree": 5, "disagree": 0, "too_close_to_tell": 1}}, "all methods": {"on_each_member's_sign": {"agree": 0, "disagree": 4}, "on_each_pair's_order": {"agree": 3, "disagree": 1, "too_close_to_tell": 2}}, "HSE06-D3(BJ) against r²SCAN+rVV10": {"on_each_member's_sign": {"agree": 4, "disagree": 0}, "on_each_pair's_order": {"agree": 6, "disagree": 0}, "mean_difference": 0.16, "mean_absolute_difference_as_percent_of_the_mean_size": 25.0, "mean_absolute_difference_in_changes_between_members_as_percent_of_their_mean_size": 37.0}, "rev-vdW-DF2 against r²SCAN+rVV10": {"on_each_member's_sign": {"agree": 4, "disagree": 0}, "on_each_pair's_order": {"agree": 5, "disagree": 0, "too_close_to_tell": 1}, "mean_difference": 0.125, "mean_absolute_difference_as_percent_of_the_mean_size": 19.5, "mean_absolute_difference_in_changes_between_members_as_percent_of_their_mean_size": 22.0}, "RPBE against r²SCAN+rVV10": {"on_each_member's_sign": {"agree": 0, "disagree": 4}, "on_each_pair's_order": {"agree": 3, "disagree": 1, "too_close_to_tell": 2}, "mean_difference": 0.935, "mean_absolute_difference_as_percent_of_the_mean_size": 146.1, "mean_absolute_difference_in_changes_between_members_as_percent_of_their_mean_size": 86.0}}}, {"quantity": "the reaction energy, in eV", "methods_and_checks": ["A model of a step in thermal atomic layer etching. Materials and reagents are varied systematically, so this pair needn't be a known or workable etch. A star marks what is bound to the surface. Each gas is the one written molecule, though some would condense or form dimers, as those of Al and Ga do strongly. Plane-wave PAW DFT on slabs in the DFT code, with no zero-point terms. A learned potential proposed the structures, r²SCAN+rVV10 converged them, and any other method is a single point on those. This sort missed our check against the temperatures at which chlorosilanes begin to exchange Cl for F on fluoride powders, which tests only an order. Over 14 cases, the path's highest point over the free reagent in r²SCAN+rVV10 put 16 of 22 like pairs (73%) in the measured order, where the mark was 75% and chance gives 50%. No other reagent or sort of surface was tested. Si(CH₃)₄, which doesn't react, lay above SiCl₄ on 5 of the 5 fluorides that have both values, where the mark was 5 of 6. No single step's measured barrier was found. RPBE has no dispersion term, so can put a state that dispersion binds, as it does a large adsorbed molecule, far too high. The methods' agreement is therefore also counted without it. A search with twice the effort and another seed led DFT to a highest saddle or a product over 0.1 eV lower in 8 of 28 repeated cases (by up to 1.19 eV), and to another sort of outcome in 3. On bare oxides alone, it found a lower one in 4 of 7. "], "members": [{"member": "Al(CH₃)₃", "note": "F* + Al(CH₃)₃ → CH₃* + AlF(CH₃)₂. The gap all but closes on the way. Its own record lists a doubt.", "r²SCAN+rVV10": -2.0, "HSE06-D3(BJ)": -2.07, "rev-vdW-DF2": -2.07, "RPBE": -1.84}, {"member": "AlCl(CH₃)₂", "note": "F* + AlCl(CH₃)₂ → CH₃* + AlFCl(CH₃). The gap all but closes on the way. Its own record lists a doubt.", "r²SCAN+rVV10": -1.84, "HSE06-D3(BJ)": -1.91, "rev-vdW-DF2": -1.91, "RPBE": -1.69}, {"member": "Ga(CH₃)₃", "note": "F* + Ga(CH₃)₃ → CH₃* + GaF(CH₃)₂. The gap all but closes on the way. Its own record lists a doubt.", "r²SCAN+rVV10": -1.24, "HSE06-D3(BJ)": -1.31, "rev-vdW-DF2": -1.33, "RPBE": -1.14}, {"member": "Si(CH₃)₄", "note": "F* + Si(CH₃)₄ → CH₃* + SiF(CH₃)₃.", "r²SCAN+rVV10": -1.53, "HSE06-D3(BJ)": -1.59, "rev-vdW-DF2": -1.56, "RPBE": -1.37, "ωB97M-V": -1.61}], "agreement": {"margin": 0.03, "all methods but RPBE": {"on_each_member's_sign": {"agree": 4, "disagree": 0}, "on_each_pair's_order": {"agree": 6, "disagree": 0}}, "all methods": {"on_each_member's_sign": {"agree": 4, "disagree": 0}, "on_each_pair's_order": {"agree": 6, "disagree": 0}}, "HSE06-D3(BJ) against r²SCAN+rVV10": {"on_each_member's_sign": {"agree": 4, "disagree": 0}, "on_each_pair's_order": {"agree": 6, "disagree": 0}, "mean_difference": -0.0675, "mean_absolute_difference_as_percent_of_the_mean_size": 4.1}, "rev-vdW-DF2 against r²SCAN+rVV10": {"on_each_member's_sign": {"agree": 4, "disagree": 0}, "on_each_pair's_order": {"agree": 6, "disagree": 0}, "mean_difference": -0.065, "mean_absolute_difference_as_percent_of_the_mean_size": 3.9, "mean_absolute_difference_in_changes_between_members_as_percent_of_their_mean_size": 6.9}, "RPBE against r²SCAN+rVV10": {"on_each_member's_sign": {"agree": 4, "disagree": 0}, "on_each_pair's_order": {"agree": 6, "disagree": 0}, "mean_difference": 0.143, "mean_absolute_difference_as_percent_of_the_mean_size": 8.6, "mean_absolute_difference_in_changes_between_members_as_percent_of_their_mean_size": 7.3}}}]}